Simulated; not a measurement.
{"formula": "YbTaO4", "space_group": "C2/c", "property": "relaxed structure and formation energy", "method": {"name": "r²SCAN", "program": "our DFT code", "known_error": "On oxides and halides in our tests, it missed measured formation enthalpies by 0.07 eV per atom and volumes by 1% on average."}, "notes": ["A learned potential took the relaxation's first steps, and DFT finished it. No distortion of lower symmetry was looked for, except any that an order of spins or orbitals brings, so the crystal may be unstable against one.", "The values with spin–orbit coupling rest on a further run, with no atom moved and the spins started along c. All the others leave it out. In our tests on six compounds, our DFT code and VASP differed by 0.01 eV per atom on average in the coupling's effect on the formation energy.", "The hull is built from a list of measured and predicted phases of these elements, in the same method. Most of those were relaxed by a learned potential and then loosely by DFT, which in a few left the potential's cell as it was.", "In our tests the cohesive energies of 22 transition metals missed by 0.4 eV per atom on average, and a compound carries its elements' errors in proportion.", "A label such as O1 counts that element's sites, in the structure's order.", "The formation energy is relative to fcc Yb, bcc Ta and O₂ molecules.", "r²SCAN binds trivalent Yb too weakly, by about 0.6 eV for each Yb atom beyond its usual error, and divalent YbCl₂ by 0.4, in our tests against measurement. It also puts Yb's filled 4f levels too high, which narrows the gap of a compound of divalent Yb or closes it.", "Beside the open 4f shell of trivalent Ce, Eu or Yb, the gap in r²SCAN usually opens at the 4f levels, and was 4 to 8 times too narrow in our tests on five oxides.", "With spin–orbit coupling a gap in r²SCAN is usually too narrow, so it needn't be nearer the real one than the gap without.", "r²SCAN can choose the wrong magnetic order, or give one to a crystal that really has none."], "caution": "Some of these results are doubtful; see the notes after them.", "structure": {"cell": {"a": 6.937, "b": 10.814, "c": 5.037, "beta": 131.05}, "sites": [["Yb", "4e", 0, 0.1308, 0.25], ["Ta", "4e", 0, 0.6038, 0.25], ["O", "8f", 0.1614, 0.2876, 0.6629], ["O", "8f", 0.2448, 0.4693, 0.2149]], "relaxed_in": "r²SCAN", "before_relaxation": {"source": "a calculated one from the Materials Project", "space_group": "C2/c", "cell": {"a": 7.193, "b": 10.919, "c": 5.104, "beta": 130.69}, "sites": [["Yb", "4e", 0, 0.1301, 0.25], ["Ta", "4e", 0, 0.6027, 0.25], ["O", "8f", 0.1627, 0.2869, 0.6743], ["O", "8f", 0.2341, 0.4717, 0.2032]]}}, "values": {"formation_energy_eV_per_atom": -3.361, "energy_above_hull_meV_per_atom": 0, "cohesive_energy_eV_per_atom": 6.92, "band_gap_eV": 0.9, "gap_is_direct": false, "least_direct_gap_eV": 0.96, "density_g_per_cm3": 9.74, "volume_Å3_per_atom": 11.87, "magnetic_order": "ferromagnetic", "kind_of_order_is_decided_in_this_method": false, "net_moment_μB_per_formula_unit": 1.0, "formation_energy_with_spin_orbit_eV_per_atom": -3.377, "band_gap_with_spin_orbit_eV": 0.73, "dimensions_of_bonding": 3, "is_polar": false, "nearest_neighbours_Å": {"Ta–O": 1.86, "Yb–O": 2.27}, "neighbours": {"Yb": "8 O at 2.27 to 2.41 Å", "Ta": "6 O (2 at 1.86, 2 at 1.94 and 2 at 2.33 Å) [2 more O at 3.01 Å]", "O1": "1 Ta at 1.86 Å and 2 Yb at 2.27 and 2.32 Å", "O2": "2 Ta at 1.94 and 2.33 Å and 2 Yb at 2.30 and 2.41 Å"}, "shortest_distances_of_other_pairs_Å": {"Ta–Ta": 3.37, "Yb–Ta": 3.48, "Yb–Yb": 3.68}, "lowest_mixture_of_other_formulas": [{"formula": "YbTa3O9", "space_group": "P2_1/m", "share_of_atoms": 0.542, "formation_energy_eV_per_atom": -3.208, "structure_is_by_analogy": true}, {"formula": "Yb3TaO7", "space_group": "P-1", "share_of_atoms": 0.458, "formation_energy_eV_per_atom": -3.421, "structure_is_by_analogy": true}], "energy_above_that_mixture_meV_per_atom": -55}, "measured": ["The measured effective moment of the f ion is 4.79 μB, fitted from 150 to 300 K, from a Curie–Weiss fit, on a powder (Kelly et al., arXiv:2601.03834, 2026).", "Measured on YbTaO4 (M' monoclinic, P2/c): saturation moment per atom 0.249 μB (powder, isothermal magnetization up to 14 T).", "Measured: volume 11.89 Å³/atom (diffraction)."], "notes_on_the_results": {"notes": ["The lowest orders that were compared lie within 1 meV per magnetic atom of each other, so in this method the crystal would order only below about 10 K, if at all, unless other pairs of spins couple more strongly.", "Through its 8 O, Yb shares edges with 4 Yb and 4 Ta, and corners with 4 Ta. Through its 6 O, Ta shares edges with 4 Yb and 2 Ta, and corners with 4 Yb.", "Another structure of this formula, one from the Materials Project in space group P2/c, lies 2 meV per atom below the crystal, which counts as a tie, and has nearly the same volume.", "The relaxed crystal is itself among the listed phases, one from the Materials Project, and the Materials Project or the COD lists a sample in its space group.", "The magnetic order is undecided, since the lowest states are too close to rank with confidence.", "The gap depends on the order: in r²SCAN and on the same k-points, another state, with opposed spins and no net moment, has a gap that is 0.12 eV wider.", "The band gap is indirect, from Γ to the zone-boundary point k = (0, 1, 0). Both edges of the gap belong to the minority spin. The least direct gap within one spin lies at a point near k = (0, 0.31, 0). Here k is in the reciprocal axes of the conventional cell."]}, "run_times": {"relaxation_and_ground_state": ["Our DFT code, r²SCAN single point, 6 runs (12 atoms): from 13 s (144 k-points, light settings) to 76 s (144 k-points, spin-polarised, light settings) on 4 vCPUs (AMD EPYC), summing to 4.7 min.", "Our DFT code, r²SCAN single point, 12 runs (spin-polarised): from 43 s (24 atoms, 72 k-points, light settings) to 98 s (24 atoms, 144 k-points) on 16 vCPUs (AMD EPYC), summing to 12 min.", "Our DFT code, r²SCAN relaxation (12 atoms, 128 k-points, spin-polarised, 11 steps): 2.6 min on 16 vCPUs (AMD EPYC).", "Our DFT code, r²SCAN single point with band energies, 2 runs (12 atoms, 288 k-points, spin-polarised): 39 s (bands at 19 k-points) and 60 s (bands at 261 k-points) on 16 vCPUs (AMD EPYC).", "Our DFT code, r²SCAN single point with band energies (12 atoms, 90 k-points, bands at 16 k-points, spin-polarised): 59 s on 4 vCPUs (AMD EPYC).", "Our DFT code, r²SCAN+SOC single point with band energies, 2 runs (12 atoms, 90 k-points): 1.8 min (bands at 16 k-points) and 2.9 min (with a search for the band edges over many further k-points) on 16 vCPUs (AMD EPYC).", "Together these used 5.9 vCPU-hours."]}}